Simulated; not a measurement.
{"formula": "Ca8Cu3In4N5", "space_group": "Immm", "property": "relaxed structure and formation energy", "method": {"name": "r²SCAN", "program": "dft", "known_error": "On compounds other than oxides and halides in our tests, it missed measured formation enthalpies by 0.06 eV per atom and volumes by 1.6% on average. Its competing phases and elements may have used any of our builds. Put on one zero, their energies agreed within 0.13 meV per atom in nine of ten, but about one magnetic run in fifty ended in another state."}, "notes": ["A learned potential took the relaxation's first steps, and DFT finished it. No distortion of lower symmetry was looked for, except any that an order of spins or orbitals brings, so the crystal may be unstable against one.", "The hull is built from a list of measured and predicted phases of these elements, in the same method. Most of those were relaxed by a learned potential and then loosely by DFT, which in a few left the potential's cell as it was.", "In our tests the cohesive energies of 22 transition metals missed by 0.4 eV per atom on average, and a compound carries its elements' errors in proportion.", "The states at the Fermi level are averaged over about 0.1 eV.", "A label such as Ca1 counts that element's sites, in the structure's order.", "The formation energy is relative to fcc Ca, fcc Cu, tetragonal In and N₂ molecules.", "Our list of phases has no other structure of this formula, so none was compared."], "values": {"formation_energy_eV_per_atom": -0.737, "energy_above_hull_meV_per_atom": 0, "cohesive_energy_eV_per_atom": 3.83, "band_gap_eV": 0.0, "states_at_fermi_level_per_eV_per_atom": 0.12, "unenhanced_sommerfeld_coefficient_mJ_per_K2_per_mol_of_atoms": 0.28, "density_g_per_cm3": 4.43, "volume_Å3_per_atom": 19.5, "magnetic_order": "none", "dimensions_of_bonding": 3, "is_polar": false, "nearest_neighbours_Å": {"Cu–N": 1.81, "Ca–N": 2.36, "In–In": 3.1}, "neighbours": {"Ca1": "3 N (1 at 2.36 and 2 at 2.45 Å), 2 Cu at 3.08 Å, 8 Ca at 3.25 to 3.72 Å and 3 In (2 at 3.40 and 1 at 3.77 Å)", "Ca2": "3 N (2 at 2.47 and 1 at 2.52 Å), 4 Cu (2 at 3.05 and 2 at 3.10 Å), 1 Ca at 3.33 Å and 2 In at 3.43 Å", "Cu1 and Cu2": "2 N at 1.81 to 1.87 Å (180° apart) and 8 Ca at 3.05 to 3.10 Å", "In1": "6 In (4 at 3.10 and 2 at 3.62 Å) and 6 Ca (4 at 3.43 and 2 at 3.77 Å)", "In2": "7 In (4 at 3.10, 1 at 3.15 and 2 at 3.62 Å) and 4 Ca at 3.40 Å", "N1": "2 Cu at 1.81 Å (180° apart) and 4 Ca at 2.52 Å [NCu₂Ca₄ octahedron]", "N2": "1 Cu at 1.87 Å and 5 Ca (1 at 2.36, 2 at 2.45 and 2 at 2.47 Å) [NCuCa₅ octahedron, angles 85 to 97°]"}, "shortest_distances_of_other_pairs_Å": {"Cu–Cu": 3.44, "Cu–In": 3.86}, "lowest_mixture_of_other_formulas": [{"formula": "CaCuN", "space_group": "P4_2/mmc", "share_of_atoms": 0.45, "formation_energy_eV_per_atom": -0.658, "structure_is_from": "Alexandria"}, {"formula": "Ca2InN", "space_group": "Cmcm", "share_of_atoms": 0.4, "formation_energy_eV_per_atom": -0.838, "structure_is_from": "the Materials Project"}, {"formula": "CaIn2", "space_group": "P6_3/mmc", "share_of_atoms": 0.15, "formation_energy_eV_per_atom": -0.594, "structure_is_from": "the Materials Project"}], "energy_above_that_mixture_meV_per_atom": -17}, "structure": {"cell": {"a": 3.618, "b": 12.151, "c": 17.74}, "sites": [["Ca", "8l", 0, 0.3467, 0.2126], ["Ca", "8l", 0, 0.3527, 0.4003], ["Cu", "2a", 0, 0, 0], ["Cu", "4i", 0, 0, 0.194], ["In", "4g", 0, 0.3378, 0], ["In", "4i", 0, 0, 0.4113], ["N", "2b", 0, 0.5, 0.5], ["N", "8l", 0, 0.154, 0.1941]], "relaxed_in": "r²SCAN", "before_relaxation": {"source": "a calculated one from the Open Quantum Materials Database", "space_group": "Immm", "cell": {"a": 3.65, "b": 12.141, "c": 17.693}, "sites": [["Ca", "8l", 0, 0.3473, 0.2127], ["Ca", "8l", 0, 0.3506, 0.401], ["Cu", "2a", 0, 0, 0], ["Cu", "4i", 0, 0, 0.1929], ["In", "4g", 0, 0.3388, 0], ["In", "4i", 0, 0, 0.4104], ["N", "2b", 0, 0.5, 0.5], ["N", "8l", 0, 0.1556, 0.1936]]}}, "notes_on_the_results": {"notes": ["Through its 3 N, Ca1 shares edges with 3 Ca, and corners with 6 Ca (Ca–N–Ca 95 to 178°). Through its 3 N, Ca2 shares an edge with 1 Ca, and corners with 9 Ca (Ca–N–Ca 89 to 180°). That count leaves out Cu and In.", "The relaxed crystal is itself among the listed phases, one from OQMD.", "No moments survive from a start with parallel spins.", "Its electrons could fill whole bands, but these overlap the next by at least 1.00 eV."]}, "run_times": {"relaxation_and_ground_state": ["The learned potential PET-MAD, first guess at the structure, which DFT may not use (20 atoms): 24 s on 4 vCPUs (Intel Xeon).", "r²SCAN single point, 2 runs (20 atoms): 22 s (80 k-points, light settings) and 40 s (40 k-points, spin-polarised) on 4 vCPUs (AMD EPYC).", "r²SCAN single point, 2 runs (20 atoms): 9 s (80 k-points, spin-polarised, light settings) and 16 s (216 k-points) on 16 vCPUs (AMD EPYC).", "r²SCAN relaxation, 2 runs (20 atoms): 25 s (144 k-points, 6 steps) and 27 s (216 k-points, 4 steps) on 16 vCPUs (AMD EPYC).", "r²SCAN single point with band energies (20 atoms, 144 k-points, bands at 119 k-points): 29 s on 16 vCPUs (AMD EPYC).", "Together these used 34 vCPU-minutes."]}}